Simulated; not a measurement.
{"material": "amorphous In₂O₃", "defect": "Mo in place of In", "method": "These results are calculated by density functional theory, in the hybrid HSE06 unless a key names another functional. The film is modelled by 6 periodic cells, with no surface, which were chosen from 8 for a low energy and a wide gap. First the learned potential PET-MAD-S 1.6 quenched them from the melt at about 60 K/ps, with springs to keep hot anions from pairing. r²SCAN then aged each by keeping whichever of over 100 local disturbances lowered it, and r²SCAN+rVV10 relaxed it to zero stress. Plain r²SCAN then relaxed its atoms once more. Each site is a random In atom of a cell. The film only relaxes about the defect, and isn't melted or annealed with it, so an impurity that was there during growth may be bonded otherwise. Our plane-wave PAW DFT code relaxed each charge at fixed volume and spin, first in r²SCAN (500 eV) from distorted starts and from the neighbouring charges' structures, and then in HSE06 (450 eV) from the best of those, at the k-point (¼, ¼, ¼), with Γ too for the band edges. Spin–orbit coupling and zero-point motion are left out. Charged cells have Kumagai and Oba's correction, and vertical levels that of Gake et al., both in our own code, with the film's dielectric constants from perturbation theory in r²SCAN, at Γ in one to three of its cells.", "known_error": "In our tests, mostly on vacancies, H and main-group guests in oxides and nitrides, a site's thermodynamic level in HSE06 moved by 0.05 eV in VASP at the same structures (root mean square), by 0.2 in a cell four times as large, and by 0.2 with 60% more starts, which moved a mean of six sites by 0.1. Most hardly moved, and a few by 1 eV or more. Those starts moved HSE06's vertical levels by 0.4 eV, and formation energies in both HSE06 and r²SCAN by 0.2, apart from two sites in Si₃N₄. Where we compared them, HSE06's gaps of such cells lay from about 1.5 eV under measured ones (SiO₂ and AlN) to about 1 over (Nb₂O₅), so whether a level near an edge is in a real film's gap isn't settled.", "check_against_measurements": "In HSE06, eleven vertical levels in amorphous oxides were 0.9 eV from measured absorption, photoemission and detrapping energies (root mean square), which misses our bar of 0.6, though an absorption also has the attraction that these leave out. The error in a change was 1.2 eV, against 2.1 for predicting none. HSE06's thermodynamic levels in two silicate glasses failed against redox potentials in melts: under 80% of pairs were in order, and changes were worse than predicting none. A melt compensates each charge and these cells don't, and the errors follow the defect's charge, by about 1 eV for each unit.", "definitions": "A level is the Fermi level at which two relaxed charges are equal in energy, whatever barrier lies between them. A vertical level keeps the atoms of its first charge, and has no attraction between electron and hole. Each method's edges are its own highest filled and lowest empty levels of the same cell with nothing added. They can be tail states, and they and the film's own traps can lie on the miscoordinated atoms that a fast quench leaves. U is the level at which a charge gains an electron less that at which it loses one. It is given only at sites where every carrier is on or beside the defect, and the spin on the Mo changes in both steps with no bond between anions made or broken, so its mean needn't be the difference of the mean levels. A carrier counts as spread if under about half of it lies in a sphere of 15 atoms' volume. So small a cell can't hold a shallow, hydrogen-like state. A state with no unpaired electron is spin-restricted. Each method has its own state of each charge, which is the lowest that it found, except that one with a spread carrier has to be 0.7 eV lower to count, and one with a carrier trapped elsewhere 0.5 eV. Charges that weren't tried can be lower, as the film itself can trap further carriers. A bond is any contact within 0.45 Å of the covalent radii's sum that no third atom bridges at over 80°. Formation energies have the Fermi level at the method's own valence edge, and exchange atoms with bcc Mo and tetragonal In. They leave out what the glass itself gained, where undoing the defect shows a gain. If the Mo held all the change, its formal valence would be the charge plus 3. An atom's spin or share is that in its Voronoi cell.", "charges_tried": ["+3", "+2", "+1", "0", "−1"], "site": "2 of 6", "place_angstrom": [-0.02, 4.13, 9.11], "bonds_of_the_In_that_was_there_in_r2scan": "O at 2.10, O at 2.14, O at 2.16, O at 2.22, O at 2.22, O at 2.41 Å", "the_host_cells_atoms_by_number_of_bonds_in_r2scan": {"In": {"5": 19, "6": 22, "7": 1}, "O": {"3": 18, "4": 45}}, "structure_before_relaxing_made_from_the_r2scan_host": {"lattice_angstrom": [[11.011, 0.068, -0.165], [0.068, 11.144, -0.133], [-0.165, -0.133, 11.095]], "positions_angstrom": {"In1": [7.03, -0.02, 6.07], "In2": [4.35, 1.04, 2.38], "In3": [1.5, 3.74, 6.11], "In4": [4.07, 0.59, 5.66], "In5": [9.76, 1.9, 5.85], "In6": [2.06, 3.99, 1.46], "In7": [8.96, 6.76, 9.19], "In8": [4.43, 3.68, 4.16], "In9": [1.28, 1.37, 3.25], "In10": [10.32, 9.56, 10.02], "In11": [4.22, 0.92, 9.65], "In12": [7.34, 2.62, 3.41], "In13": [8.69, 1.76, 9.04], "In14": [7.25, 8.34, 1.1], "In15": [4.7, 8.83, 3.57], "In16": [3.18, 4.11, 9.5], "In17": [10.09, 4.4, 3.82], "In18": [7.63, 0.73, 0.72], "In19": [4.25, 5.98, 6.35], "In20": [1.49, 9.85, 4.96], "In21": [9.9, 9.94, 6.85], "In22": [6.92, 6.03, 3.45], "In23": [5.56, 6.45, 9.33], "In24": [1.92, 6.56, 4.07], "In25": [0.68, 6.75, 7.15], "In26": [6.13, 3.58, 0.26], "In27": [6.62, 7.95, 6.31], "In28": [1.81, 6.92, 10.54], "In29": [9.26, 10.92, 3.19], "In30": [5.74, 3.12, 7.5], "In31": [9.79, 3.22, 0.81], "In32": [9.64, 7.81, 4.27], "In33": [10.13, 6.5, 1.19], "In34": [7.06, 9.64, 9.37], "In35": [8.12, 4.97, 6.66], "In36": [1.24, 9.05, 1.87], "In37": [1.43, 0.95, 7.62], "In38": [1.14, 0.89, 10.77], "In39": [4.53, 5.98, 1.22], "In40": [3.15, 8.77, 7.74], "In41": [4.33, 9.76, 0.11], "O42": [5.11, 10.19, 2.05], "O43": [9.52, 5.24, 10.54], "O44": [8.65, 11.01, 9.92], "O45": [2.85, 0.16, 3.95], "O46": [2.54, 7.28, 6.13], "O47": [4.61, 4.86, 8.09], "O48": [2.59, 8.57, 3.64], "O49": [8.52, 7.2, 2.42], "O50": [8.08, 10.14, 1.71], "O51": [0.18, 7.49, 3.02], "O52": [2.35, 1.99, 9.32], "O53": [7.79, 3.33, 7.94], "O54": [5.53, 1.05, 7.16], "O55": [5.88, -0.08, 10.57], "O56": [8.72, 9.61, 4.87], "O57": [3.71, 6.19, 10.29], "O58": [3.35, 0.65, 0.51], "O59": [6.16, 1.99, 1.69], "O60": [5.39, 7.1, 4.83], "O61": [9.91, 8.45, 8.28], "O62": [7.83, 2.53, 10.87], "O63": [9.98, 5.62, 7.68], "O64": [8.27, 4.38, 2.69], "O65": [6.4, 5.63, 0.02], "O66": [8.12, 6.62, 5.2], "O67": [0.27, 2.66, 4.56], "O68": [1.69, 4.87, 7.91], "O69": [3.0, 2.7, 2.93], "O70": [0.55, 10.55, 0.57], "O71": [0.06, 2.7, 7.42], "O72": [5.48, 9.96, 5.2], "O73": [7.41, 9.51, 7.35], "O74": [1.59, 7.82, 8.71], "O75": [5.72, 7.46, 2.23], "O76": [2.99, 4.85, 5.04], "O77": [5.36, 1.8, 4.26], "O78": [8.74, 3.63, 5.21], "O79": [0.32, 10.54, 3.27], "O80": [2.81, 2.13, 6.41], "O81": [2.68, 5.85, 2.25], "O82": [4.92, 7.66, 7.63], "O83": [0.08, 0.13, 6.09], "O84": [0.31, 5.56, 5.18], "O85": [8.73, 0.65, 7.25], "O86": [5.87, 4.4, 5.75], "O87": [5.76, 8.32, 10.48], "O88": [10.94, 4.69, 1.92], "O89": [8.12, 1.07, 4.62], "O90": [10.43, 2.46, 10.0], "O91": [9.04, 1.66, 2.17], "O92": [0.21, 7.83, 0.25], "O93": [3.97, 3.93, 0.47], "O94": [3.68, 10.12, 9.2], "O95": [0.08, 8.41, 5.86], "O96": [0.82, 2.22, 1.38], "O97": [8.41, 8.28, 10.51], "O98": [1.36, 4.76, 10.62], "O99": [7.26, 6.47, 7.96], "O100": [0.39, 10.95, 8.88], "O101": [2.91, 8.42, 0.78], "O102": [5.14, 2.74, 9.5], "O103": [5.55, 4.65, 2.72], "O104": [2.72, 10.44, 6.56], "Mo105": [-0.02, 4.13, 9.11]}}, "gap_in_hse06_ev": 2.09, "gap_in_r2scan_ev": 1.08, "levels": [{"charges": "+3/+2", "above_valence_edge_in_hse06_ev": 1.58, "below_conduction_edge_in_hse06_ev": 0.51, "above_valence_edge_in_r2scan_ev": 1.02}, {"charges": "+2/+1", "above_valence_edge_in_hse06_ev": 2.55, "below_conduction_edge_in_hse06_ev": -0.46, "notes_on_hse06": ["Here it lies above the conduction edge, so charge +1 is at best metastable."]}, {"charges": "+1/0", "above_valence_edge_in_hse06_ev": null, "below_conduction_edge_in_hse06_ev": null, "notes_on_hse06": ["Here there is no value, as a carrier is spread over the cell at charge 0."]}, {"charges": "0/−1", "above_valence_edge_in_hse06_ev": null, "below_conduction_edge_in_hse06_ev": null, "notes_on_hse06": ["Here there is no value, as a carrier is spread over the cell at charge 0 and −1."]}], "vertical_levels": [{"from_charge": "+3", "to_charge": "+2", "above_valence_edge_in_hse06_ev": 2.36, "below_conduction_edge_in_hse06_ev": -0.27, "notes_on_hse06": ["Here it lies within the conduction band."]}, {"from_charge": "+2", "to_charge": "+3", "above_valence_edge_in_hse06_ev": 0.72, "below_conduction_edge_in_hse06_ev": 1.38}, {"from_charge": "+1", "to_charge": "+2", "above_valence_edge_in_hse06_ev": 1.56, "below_conduction_edge_in_hse06_ev": 0.53}], "u_by_charge_in_hse06_ev": {"+2": 0.97}, "states_in_hse06": [{"charge": "+3", "unpaired_electrons": 0, "lowest_of_the_charges_tried_at_fermi_levels": "below 1.58 eV", "formation_energy_in_r2scan_ev": -4.43, "correction_included_in_hse06_ev": 1.03, "bonds_of_the_added_Mo": "O at 1.81, O at 1.82, O at 1.96, O at 1.98, O at 1.99, O at 2.08 Å", "unpaired_electrons_tried_in_either_method": [0], "starts": {"HSE06": 1, "r²SCAN": 6}, "largest_force_ev_per_angstrom": 0.009, "relaxed_positions_of_atoms_that_moved_over_0.15_angstrom": {"In7": [8.98, 6.92, 9.01], "In11": [4.34, 0.88, 9.51], "In21": [9.76, 9.92, 6.72], "In28": [1.91, 7.16, 10.45], "In31": [9.81, 3.05, 0.91], "In35": [7.98, 4.95, 6.58], "In38": [1.41, 0.75, 10.85], "O43": [9.78, 5.36, 10.16], "O49": [8.57, 7.11, 2.3], "O58": [3.51, 0.65, 0.51], "O68": [1.53, 4.8, 8.01], "O71": [-0.02, 2.91, 7.54], "O90": [10.35, 2.84, 9.78], "O98": [1.19, 4.58, 10.41], "O100": [0.42, 11.14, 9.07]}}, {"charge": "+2", "unpaired_electrons": 1, "carriers": "on or beside the defect", "lowest_of_the_charges_tried_at_fermi_levels": "above 1.58 eV", "formation_energy_in_r2scan_ev": -3.41, "correction_included_in_hse06_ev": 0.48, "bonds_of_the_added_Mo": "O at 1.87, O at 1.92, O at 2.00, O at 2.01, O at 2.02, O at 2.15 Å", "atoms_with_most_spin": [{"atom": "Mo105", "spin": 0.8}], "unpaired_electrons_tried_in_either_method": [1], "starts": {"HSE06": 1, "r²SCAN": 7}, "largest_force_ev_per_angstrom": 0.011, "relaxed_positions_of_atoms_that_moved_over_0.15_angstrom": {"In7": [8.99, 6.9, 9.05], "In11": [4.33, 0.89, 9.53], "In21": [9.77, 9.91, 6.73], "In31": [9.85, 3.05, 0.85], "In38": [1.4, 0.76, 10.85], "O43": [9.8, 5.39, 10.23], "O58": [3.51, 0.65, 0.51], "O68": [1.55, 4.8, 8.02], "O71": [0.0, 2.83, 7.54], "O90": [10.36, 2.78, 9.81], "O98": [1.27, 4.68, 10.48], "O100": [0.46, 11.09, 9.06]}}, {"charge": "+1", "unpaired_electrons": 2, "carriers": "on or beside the defect", "correction_included_in_hse06_ev": 0.14, "bonds_of_the_added_Mo": "O at 1.96, O at 2.02, O at 2.07, O at 2.08, O at 2.12, O at 2.12 Å", "atoms_with_most_spin": [{"atom": "Mo105", "spin": 1.57}], "other_minima": [{"uncorrected_energy_over_this_in_hse06_ev": 0.52, "unpaired_electrons": 0}], "unpaired_electrons_tried_in_either_method": [0, 2], "starts": {"HSE06": 4, "r²SCAN": 11}, "largest_force_ev_per_angstrom": 0.036, "relaxed_positions_of_atoms_that_moved_over_0.15_angstrom": {"In7": [9.01, 6.88, 9.09], "In21": [9.8, 9.91, 6.74], "In31": [9.84, 3.07, 0.86], "In38": [1.33, 0.82, 10.84], "O43": [9.73, 5.36, 10.3], "O90": [10.39, 2.69, 9.95], "O100": [0.47, 11.07, 9.03]}}, {"charge": "0", "unpaired_electrons": 1, "carriers": "some spread over the cell", "bonds_of_the_added_Mo": "O at 1.96, O at 2.02, O at 2.06, O at 2.08, O at 2.12, O at 2.12 Å", "atoms_with_most_spin": [{"atom": "Mo105", "spin": 1.56}], "other_minima": [{"uncorrected_energy_over_this_in_hse06_ev": 0.01, "unpaired_electrons": 3}], "unpaired_electrons_tried_in_either_method": [1, 3], "starts": {"HSE06": 4, "r²SCAN": 12}, "largest_force_ev_per_angstrom": 0.039, "relaxed_positions_of_atoms_that_moved_over_0.15_angstrom": {"In7": [9.01, 6.87, 9.1], "In21": [9.79, 9.91, 6.74], "In31": [9.84, 3.07, 0.86], "In38": [1.34, 0.82, 10.84], "O43": [9.73, 5.34, 10.3], "O90": [10.39, 2.69, 9.95], "O100": [0.47, 11.07, 9.04]}}, {"charge": "−1", "unpaired_electrons": 2, "carriers": "some spread over the cell", "bonds_of_the_added_Mo": "O at 1.97, O at 2.03, O at 2.06, O at 2.08, O at 2.12, O at 2.12 Å", "atoms_with_most_spin": [{"atom": "Mo105", "spin": 1.57}], "other_minima": [{"uncorrected_energy_over_this_in_hse06_ev": 0.69, "unpaired_electrons": 4}], "unpaired_electrons_tried_in_either_method": [0, 2, 4], "starts": {"HSE06": 4, "r²SCAN": 13}, "largest_force_ev_per_angstrom": 0.035, "relaxed_positions_of_atoms_that_moved_over_0.15_angstrom": {"In7": [9.0, 6.88, 9.09], "In21": [9.79, 9.91, 6.73], "In31": [9.83, 3.07, 0.87], "In38": [1.34, 0.82, 10.84], "O43": [9.73, 5.35, 10.3], "O68": [1.56, 4.86, 7.98], "O90": [10.39, 2.69, 9.96], "O100": [0.47, 11.07, 9.03]}}]}